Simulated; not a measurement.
{"formula": "HfO2", "space_group": "P2_1/c", "property": "point defect", "of": {"defect": "interstitial Mo"}, "method": {"name": "HSE06 supercell at one k-point, with the atoms relaxed from where r²SCAN left them after a search in PBEsol, and corrected for its size, with r²SCAN's changes of energy in a larger supercell of 144 atoms", "program": "VASP 6.6.1, with our DFT code for the band gap and the permittivities, and pydefect 0.10.1 for the correction", "known_error": "Twelve levels of V to Ni in five semiconductors, none an oxide or halide, lay 0.2 eV too near the valence band on average and up to 0.75; those tests had no larger supercell, no relaxation in the hybrid and no 4d or 5d guest. This method failed a later check on impurities of many sorts, though it would have passed without the cases in Ge. It missed 11 of 52 measured levels, and we allowed at most a fifth. With each missed one put at a band edge, it was off by 17% of the gap on average, and a guess of mid-gap by 24%. That leaves out 54 more, which it hadn't settled or hadn't been run for. Of the 33 in hosts other than Ge it missed 2, and was off by 9%, against that guess's 24%."}, "notes": ["Charges from +6 to 0 were calculated, in a supercell of 72 atoms whose images lie 9.5 Å apart. There, at one mean-value k-point, away from Γ, VASP relaxed 37 defect structures with PBEsol, and then, with r²SCAN, the best at each charge that the defect held. A relaxation stops, often at its first step in the second functional, once it is predicted to gain under 4 meV more in the first or 8 meV in the second, and that gain is counted. One that runs out of steps may have up to 50 meV left. The size correction (after Kumagai and Oba) uses a static permittivity of 15 to 20 by axis.", "Each charge's spin was chosen at a k-point that splits degenerate levels, and in PBEsol unless another came close there, so a higher one may be the true one. Only its likeliest places were calculated, so a lower one may have been missed. Only the nearest neighbours are listed, so longer bonds may be left out.", "The remaining notes are on the crystal's structure and ground state.", "The gap in r²SCAN is typically 20 to 30% too narrow, by our tests."], "caution": "Some of these results are doubtful; see the notes after them.", "values": {"host_band_gap_eV": 5.72, "stable_charges": [6, 5, 4, 3, 2, 1, 0], "further_charges_may_be_stable": true, "transition_levels": [{"charges": "+6/+5", "above_valence_band_eV": 0.31, "below_conduction_band_eV": 5.41}, {"charges": "+5/+4", "above_valence_band_eV": 1.26, "below_conduction_band_eV": 4.46}, {"charges": "+4/+3", "above_valence_band_eV": 1.89, "below_conduction_band_eV": 3.83}, {"charges": "+3/+2", "above_valence_band_eV": 2.79, "below_conduction_band_eV": 2.92}, {"charges": "+2/+1", "above_valence_band_eV": 3.38, "below_conduction_band_eV": 2.34}, {"charges": "+1/0", "above_valence_band_eV": 4.37, "below_conduction_band_eV": 1.35}], "capture_of_a_carrier": {"charge_before": 3, "captures": "electron", "zero_phonon_line_eV": 2.92, "relaxation_energy_eV": 1.75, "mean_phonon_energy_meV": 47, "huang_rhys_factor": null, "classical_barrier_to_nonradiative_capture_eV": 0.2, "emission_peak_if_radiative_eV": 1.17, "emission_width_at_300_K_eV": 0.79}}, "structure": {"cell": {"a": 5.115, "b": 5.181, "c": 5.296, "beta": 99.48}, "sites": [["Hf", "4e", 0.2238, 0.0419, 0.2918], ["O", "4e", 0.0519, 0.7424, 0.5216], ["O", "4e", 0.4302, 0.1667, 0.6556]], "relaxed_in": "r²SCAN", "starting_structure": "a measured one from the Crystallography Open Database"}, "ground_state": {"method": "r²SCAN", "program": "our DFT code", "energy_above_hull_meV_per_atom": 0, "magnetic_order": "none"}, "notes_on_the_results": {"notes": ["VASP then relaxed the perfect cell and seven of the defect's structures in HSE06, on the same lattice. The perfect cell's atoms moved by up to 0.01 Å, which gained 0.02 eV, and the defect's structures were given the same moves beforehand. The valence-band top is the perfect cell's highest level, moved by r²SCAN's step from its k-point to the true top. The gap of 5.72 eV is HSE06's by our DFT code on r²SCAN's structure, plus the 0.03 eV by which relaxing widened it at the cell's k-point. These values leave out spin–orbit coupling, which hardly changes the ground state's gap.", "With r²SCAN, VASP also relaxed the states that are stable or nearly so in a larger supercell, of 144 atoms whose images lie 12.4 Å apart, and corrected them likewise. That changed their energies by −0.16 eV at +6, −0.10 eV at +5, −0.09 eV at +4, −0.05 eV at +3, 0.00 eV at +2, −0.02 eV at +1 and 0.00 eV at 0. HSE06 wasn't run in that cell, and its energies at those charges are given the same changes.", "As the Fermi level rises through the gap, the defect's charge goes from +6 to +5, then +4, then +3, then +2, then +1, then 0. (+6/+5) lies 0.31 eV above the valence-band top and 5.41 eV below the conduction-band bottom. (+5/+4) lies 1.26 eV above the valence-band top and 4.46 eV below the conduction-band bottom. (+4/+3) lies 1.89 eV above the valence-band top and 3.83 eV below the conduction-band bottom. (+3/+2) lies 2.79 eV above the valence-band top and 2.92 eV below the conduction-band bottom. (+2/+1) lies 3.38 eV above the valence-band top and 2.34 eV below the conduction-band bottom. (+1/0) lies 4.37 eV above the valence-band top and 1.35 eV below the conduction-band bottom. No negative state was found to be stable in the gap.", "Counting from the valence-band top, the study from r²SCAN's energies, in HSE06's gap of 5.69 eV on r²SCAN's structure, has (+6/+5) at 0.48 eV; (+5/+4) at 1.36 eV; (+4/+3) at 1.94 eV; (+3/+2) at 2.69 eV; (+2/+1) at 3.40 eV; (+1/0) at 4.25 eV.", "At a charge of +4, with two unpaired electrons and 79% of the atoms' spin on one Mo, it has 7 O at 1.97 to 2.26 Å. At a charge of +3, with one unpaired electron and 81% of the atoms' spin on one Mo, it has 7 O at 2.03 to 2.29 Å. At a charge of +5, with one unpaired electron and 76% of the atoms' spin on one Mo, it has 7 O at 1.88 to 2.29 Å. At a charge of +2, with two unpaired electrons and 85% of the atoms' spin on one Mo, it has 6 O at 2.05 to 2.38 Å. At a charge of +6, it has 7 O at 1.85 to 2.24 Å.", "The defect's own relaxation in HSE06 gained 0.05 eV at +6, 0.03 eV at +5, 0.03 eV at +4, 0.02 eV at +3, 0.01 eV at +2, 0.02 eV at +1 and 0.02 eV at 0.", "At a charge of +3 the defect can capture an electron from the conduction-band bottom, which frees 2.92 eV. The atoms then move, by 10.2 amu^½ Å in mass-weighted distance, and give 1.75 eV to phonons, so the emission peaks at 1.17 eV. Of that relaxation, 0.29 eV is the correction for the cell's size, mostly for the ions' polarisation beyond it. The motion and its forces are only those within the cell. By the forces that set off that motion, the phonons' mean energy is 47 meV, and so the Huang–Rhys factor is 38. That makes the band 0.67 eV wide at half its height in the cold, and 0.79 eV at 300 K. The two states' parabolas cross 0.20 eV up, which is the classical barrier to capture without light. Any error in HSE06's gap passes into these energies. Stiff modes rule the phonons' mean energy, and far softer ones the atoms' motion, so that Huang–Rhys factor can't be trusted. This isn't the light of a transition within Mo's own d or f shells, which wasn't calculated. In our one test, HSE06 put the emission of C in GaN 0.6 eV too low.", "Where Mo has a partly filled d or f shell, its levels are less sure, since its starting structures and spins come from semilocal functionals, and a hybrid too can misplace such a shell. No run was made at a negative charge, since the search stops where PBEsol shows no level of the defect's own for more electrons, so such a state isn't ruled out. At a charge of +6 the correction for the cell's size is 5.7 eV. It takes the charge as a point, and hasn't been tested here at so high a charge, so what rests on that state is less sure than usual.", "In r²SCAN another spin lay about as low at a charge of +4. The hybrid may not have been run with that spin, so such a charge may be more stable than it seems here.", "In the study in r²SCAN, the last hole at a charge of +6 is bound hardly more deeply, if at all, than one that traps itself in the perfect crystal, which gains 0.40 eV with its self-interaction avoided. So it may belong or pass to the host, and that charge may not be stable. HSE06 often makes so wide a gap too narrow, by a few tenths of an eV or, in the widest, by over 2 eV, so levels may lie further from one edge or both than is given, and one just inside the true gap may be missed.", "The functionals r²SCAN, HSE06 and DD-RSH-CAM agree that this defect can turn positive (a donor level), and that it is stable at a charge of +6, +5, +4, +3, +2, +1 and 0. A level counts here however deep it is, and needn't dope the crystal. Further charges may be stable in each. Of the levels that can be compared, (+6/+5) differs most: r²SCAN, HSE06 and DD-RSH-CAM put it 8%, 5% and 12% of the way up their gaps, and differ by 7% of the gap. These results aren't independent: each hybrid starts from r²SCAN's structures and spins and tries no other charge, and r²SCAN takes HSE06's band edges.", "Across a series of dopants between the atoms in this crystal, r²SCAN, HSE06 and DD-RSH-CAM agree on the trend of the levels that all three give as values. Among 7 dopants, 33 pairs of those levels have the same charges and lie at least 5% of the gap apart in some functional, and all three put 33 of these pairs in the same order. That leaves out any level that one of them doesn't settle, on which they may agree less. On whether a dopant can turn positive, negative, both or neither anywhere in the gap, they agree for 6 of the 6 whose stable charges all three give."]}, "run_times": {"this_property": ["Our DFT code, r²SCAN single point (12 atoms, 72 k-points): 15 s on 4 vCPUs (Intel Xeon).", "Our DFT code, HSE06 single point with band energies (12 atoms, 40 k-points, bands at 5 k-points): 63 s on 16 vCPUs (Intel Xeon).", "Our DFT code, r²SCAN single point with band energies (12 atoms, 126 k-points, bands at 4 k-points): 15 s on 4 vCPUs (Intel Xeon).", "Our DFT code, r²SCAN DFPT Γ-point phonons, permittivity and Born charges with their ground state (12 atoms, 72 k-points, further k-points of its own for the field's response): 29 s on 16 vCPUs (Intel Xeon).", "pydefect, finite-size charge corrections, 53 runs: 2 to 3 s each on 4 vCPUs, summing to 2.1 min.", "Its runs, timed or not, include those on the perfect crystal, and the semilocal search for the defect's structures."]}}